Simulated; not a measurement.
{"step": "SiH2Br* → SiHBr* + H*", "face": "C54-TiSi₂(131)", "about": "Part of a network of reactions for the thermal atomic layer deposition of TiSi2 on itself. The slab was cut from the crystal at rev-vdW-DF2's lattice (a = 4.805, b = 8.267, c = 8.541 Å), and is 7.5 Å thick, with its lowest 50% of atoms held and Si and Ti outermost. In rev-vdW-DF2 its surface energy is 10% above that of the lowest face that was tried, (111), at chemical potentials midway between those of the film's equilibria with its two neighbouring solids. In rev-vdW-DF2's tests of this slab with Cl, CO and an adatom, a finer k-mesh than the energies' moved an energy of adsorption by up to 0.01 eV (0.8%), a wider cell (where the site was the same) by 0.008 eV (0.5%), and more held layers by 0.01 eV (0.7%), where the percentages are of those energies' mean size. By rev-vdW-DF2's static energies this ending would take up more Si even at the film's Si-poor limit, so a lone fragment here binds to a face that would probably be partly covered. The film is taken to be this form of the crystal, though it may grow in another, or be amorphous.", "method": "Plane-wave PAW DFT in our DFT code. rev-vdW-DF2 made the structures and vibrations, from starts that learned potentials proposed, and r²SCAN+rVV10, optB88-vdW and RPBE are single points on those structures. optB88-vdW is close kin to rev-vdW-DF2, so their agreement shows little, and RPBE has no dispersion, so it binds large fragments too weakly. A star marks what is adsorbed. Each fragment is alone in its cell on a clean face, where a film that grows is crowded and rough. Energies are electronic, with no zero-point energy unless they say so. The slab is Ti24Si48, with its lowest 36 atoms held, in a cell of 1.11 nm² by 22.5 Å, with a dipole correction. Its k-mesh is 2×2 shifted for structures and 3×3 shifted for energies, which are extrapolated from a Gaussian smearing of 0.2 eV. Each energy had a search for lower electronic states. rev-vdW-DF2's also tested for a magnet, and the other methods have spin only where it found one. Wavenumbers are with the slab held still, so by the reduced mass the stretch of a bond to one of its atoms is too low, by up to about half where that atom is much the lighter. Reactants and products are each at their lowest found, and apart, from runs that aren't among those timed here. Atoms count as bonded within 1.22 times the sum of their covalent radii plus 0.1 Å, and hollows of different stacking aren't told apart.", "search": "The learned potential PET-MAD began 18 scans and 40 guesses with the bonds half made, and refined the lowest, which it also tried at 24 other places. Another learned potential climbed from 32 copies of the lowest tops. DFT tried 2 of the lowest paths, and a lower one may exist. Moves between sites and conformers are taken to be faster than the step. One calculator jumped between all these structures, which is the likely cause of any warning on its trajectory's energy.", "known_errors": ["Against 15 barriers of small molecules on Ru, Rh, Ir and NiAl, derived from measurements (three are those of functionals that match molecular beams, one of them RPBE), the mean absolute error was 0.41 eV (46% of the mean size) in rev-vdW-DF2, 0.50 (55%) in r²SCAN+rVV10, 0.35 (39%) in optB88-vdW and 0.16 (18%) in RPBE. On average rev-vdW-DF2 put the 7 from the gas 0.56 eV (77%) too low, the 5 splittings on the surface 0.29 eV (31%) too low and the 3 recombinations 0.28 eV (22%) too high. In rev-vdW-DF2, 29 differences between them of over 0.2 eV (0.87 on average) were 58% off, and 86% had the right sign. So rev-vdW-DF2 missed our pass mark (0.2 eV and 25%, with differences under 50% off and 85% right in sign). RPBE met it. Trends between faces are barely tested. No measured case had a halogen, a precursor or a large ligand, or was on Mo or a silicide.", "A random 162 steps were searched again on PET-MAD alone, about three times as hard and from another seed. In rev-vdW-DF2 its top was over 0.1 eV lower (about 14% of a typical barrier) in 24, and that much higher in 11. Only 10 of the lower ones were converged saddles that lead to the products, and those were at most 0.5 eV lower.", "As a test of the program alone, VASP made r²SCAN+rVV10 single points on the same structures for 1099 steps of smaller fragments without spin. Its barriers differed from our DFT code's by a mean 0.004 eV (0.6% of their mean size), and by at most 0.03."], "outcome": "The top is a saddle that was converged on DFT's forces, with a negative curvature along its mode. DFT relaxations from its two sides gave the structures before and after it. Those could stop at 0.05 eV/Å, so either may be a shelf and no true minimum.", "top_above_the_reactants_eV": {"rev-vdW-DF2": 0.45, "r²SCAN+rVV10": 0.35, "optB88-vdW": 0.49, "RPBE": 0.42, "range": "0.14 eV, 33% of their mean size (0.14 eV without RPBE)"}, "reaction_energy_eV": {"rev-vdW-DF2": -0.22, "r²SCAN+rVV10": -0.39, "optB88-vdW": -0.15, "RPBE": -0.24, "range": "0.24 eV, 96% of their mean size (0.24 eV without RPBE)", "signs": "agree"}, "rates": {"about": "By transition-state theory, at kT/h over the highest in free energy of the top and the two sides, with no tunnelling, diffusion or count of equivalent paths. Where two fragments meet, a constant is per site, and is to be multiplied by both coverages. The adsorbate's atoms vibrate harmonically on a rigid slab, with imaginary modes and those under 50 cm⁻¹ raised to that, which understates the entropy of what is loosely bound.", "°C": [200, 300, 400], "forward": {"rev-vdW-DF2_zero_point_change_to_the_top_eV": -0.08, "rev-vdW-DF2_prefactor_over_the_top_at_300_°C_per_s": "1.0e+13", "log10_rate_constant_per_s": {"rev-vdW-DF2": [9.1, 9.8, 10.3], "r²SCAN+rVV10": [10.1, 10.7, 11.1], "optB88-vdW": [8.6, 9.4, 10.0], "RPBE": [9.4, 10.1, 10.6], "range": [1.5, 1.3, 1.1], "range_without_RPBE": [1.5, 1.3, 1.1]}}, "backward": {"rev-vdW-DF2_zero_point_change_to_the_top_eV": -0.04, "rev-vdW-DF2_prefactor_over_the_top_at_300_°C_per_s": "2.1e+13", "log10_rate_constant_per_s": {"rev-vdW-DF2": [6.5, 7.8, 8.7], "r²SCAN+rVV10": [5.8, 7.2, 8.2], "optB88-vdW": [6.8, 8.0, 8.9], "RPBE": [6.7, 7.9, 8.8], "range": [1.0, 0.8, 0.7], "range_without_RPBE": [1.0, 0.8, 0.7]}}}, "in_rev-vdW-DF2": {"apart": {"SiH2Br*": "Si to 1 Si and 2 Ti; H to 1 Ti; Br to 1 Ti", "H*": "H to 2 Ti", "SiHBr*": "Si to 3 Si and 2 Ti; H to 1 Ti; Br to 1 Ti"}, "along_the_path": {"before": {"eV_against_the_top_on_the_structures_mesh": -0.19, "parting_Si1–H3_Å": 1.58, "bonded": "Si to 1 Si and 1 Ti; H to 1 Ti; Br to 1 Ti"}, "top": {"eV_against_the_top_on_the_structures_mesh": 0.0, "parting_Si1–H3_Å": 2.1, "bonded": "Si to 1 Si and 2 Ti; H to 1 Si and 1 Ti; Br to 1 Ti"}, "after": {"eV_against_the_top_on_the_structures_mesh": -0.01, "parting_Si1–H3_Å": 2.32, "bonded": "Si to 1 Si and 2 Ti; H to 1 Si and 1 Ti; Br to 1 Ti"}}, "at_the_top": {"bonds_to_the_slab_Å": {"Si1–Si(s)": [2.31], "Si1–Ti(s)": [2.44, 3.04], "H3–Si(s)": [1.77], "H3–Ti(s)": [1.88], "Br4–Ti(s)": [2.55]}, "own_bonds_Å": {"Si1–H2": 1.49, "Si1–Br4": 2.54}, "bader_charge_e": -0.87, "bader_charges_e": {"Si1": 0.74, "H2": -0.61, "H3": -0.43, "Br4": -0.57}, "work_function_eV": {"clean": 4.38, "with_it": 4.38}, "d_band_centre_of_the_bonded_atoms_when_clean_eV": 1.09, "largest_move_of_a_slab_atom_Å": 0.21, "wavenumbers_cm-1": "188i 36 41 128 195 248 329 454 597 662 1257 2118", "structure_Å": "Si1 0.00 0.00 1.63; H2 0.48 -0.38 3.00; H3 -1.39 -1.44 0.98; Br4 -1.27 1.99 2.58; Ti(s) -0.53 -0.86 -0.59; Ti(s) -1.45 2.15 0.05; Si(s) 1.22 1.03 -0.04; Si(s) -2.68 -2.12 -0.03"}}, "run_times": ["a search for a fragment's poses with the learned potential PET-MAD (76 atoms): 134 s on 16 vCPUs (AMD EPYC).", "a search for a step's saddles with the learned potential PET-MAD (76 atoms): 1,122 s on 16 vCPUs (Intel Xeon).", "rev-vdW-DF2 search for a saddle and its ends in our DFT code, with the learned potential PET-MAD choosing the steps (76 atoms): 348 s on 16 vCPUs (AMD EPYC).", "rev-vdW-DF2 relaxation of a slab in our DFT code (72 atoms): 31 s on 16 vCPUs (AMD EPYC).", "rev-vdW-DF2 single point on a slab in our DFT code, with a search for lower electronic states, 3 runs (72 to 76 atoms): 17 to 201 s each on 16 vCPUs (AMD EPYC, Intel Xeon).", "r²SCAN+rVV10 single point on a slab in our DFT code, with a search for lower electronic states, 2 runs (72 to 76 atoms): 97 to 202 s each on 16 vCPUs (AMD EPYC, Intel Xeon).", "optB88-vdW single point on a slab in our DFT code, with a search for lower electronic states, 2 runs (72 to 76 atoms): 36 to 41 s each on 16 vCPUs (AMD EPYC).", "RPBE single point on a slab in our DFT code, with a search for lower electronic states, 2 runs (72 to 76 atoms): 35 to 38 s each on 16 vCPUs (AMD EPYC, Intel Xeon).", "searches for saddles and their ends with a learned potential, and not DFT (76 atoms): 6 s on one shared H100.", "rev-vdW-DF2 force constants of an adsorbate by finite differences in our DFT code (76 atoms): 234 s on 16 vCPUs (Intel Xeon)."]}